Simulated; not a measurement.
{"material": "amorphous Nb₀.₈Si₀.₂O₁.₇₅N₀.₄₄ on 4H-SiC", "family": "amorphous insulators on GaN and silicon carbide", "design": {"channel": "4H-SiC", "host": "Nb", "guest": "Si", "share": 0.2, "nitrogen": 0.2}, "what": "one periodic stack of amorphous Nb₀.₈Si₀.₂O₁.₇₅N₀.₄₄ and 4H-SiC(0001), with two interfaces", "formula": "Nb24C120H24N16O60Si126", "method": "Quenched from the melt with the learned potential PET-MAD, and partly relaxed in r²SCAN with the channel's inner planes held. The barriers use this stack's line-up, HSE06 edges for the channel, and dielectric-dependent PBE0 edges for the vibrating glass. The channel is two mirrored halves, whose backs are capped with hydrogen and face each other across a gap.", "check_against_measurements": {"summary": "Barriers for holes were compared with 18 photoemission values from three groups, mostly of simple oxides on GaN. A change of insulator within one group's values was 0.63 eV off, against 1.03 eV for predicting no change, but among the metal oxides alone it was hardly better than predicting no change. Barriers for electrons failed the same check (1.6 eV off, no better than no change), and oxynitrides, the interface's own dipole and the other properties are unchecked.", "properties": {"barrier for holes": {"bar": "missed, with an error in a change of 0.63 eV, where 0.5 was allowed and predicting no change gives 1.03", "least_change_taken_as_resolved": "0.65 eV"}}, "failed": {"barrier for electrons": "an error in a change of 1.63 eV, against a bar of 0.50 and 1.60 for predicting no change"}}, "known_limit": "Against 12 measured cases on GaN and SiC, ten of this method's conduction edges were within about 0.8 eV, as often high as low. MgO's was about 3 eV too low, and that of an oxide of Al and Ti 1.5 eV too high. So a change in the barrier for electrons between insulators was no better than predicting none.", "caveats": ["By our own rule, a cell is partly crystallised if its cations' strongest Bragg peak is over half a perfect crystal's. Glassy ones have 0.15 to 0.4 of it, and some lie between.", "The hybrid's gaps of these glasses can miss those of real films by about 2 eV either way. Silica's is 9.9 eV against a measured 8.9 (Afanas'ev and Stesmans, 2000), and MgO's barriers on GaN are 2.3 eV for holes and 0.1 for electrons, against a measured 1.2 and 2.8 (Supardan and colleagues, 2019)."], "quench_ps": 13.8, "partly_crystallised": false, "strongest_bragg_peak_of_the_cations": 0.275, "barriers_ev": {"electrons": -0.547, "holes": 1.432}, "r2scan_gap_at_one_k_point_ev": 1.699, "largest_force_left_ev_angstrom": 0.11, "structure_from_learned_potential": {"lattice_angstrom": [[9.228, 5.328, 0.0], [-9.228, 5.328, 0.0], [0.0, 0.0, 46.564]], "sites_fractional": [["Si", 0.0026, 0.5089, 0.589], ["Si", 0.1696, 0.838, 0.5873], ["Si", 0.9986, 0.0022, 0.5892], ["Si", 0.1722, 0.3424, 0.5894], ["Si", 0.3406, 0.6696, 0.5881], ["Si", 0.3312, 0.1659, 0.5899], ["Si", 0.5063, 0.5029, 0.5862], ["Si", 0.6678, 0.8391, 0.5864], ["Si", 0.4974, 0.0029, 0.5906], ["Si", 0.6693, 0.3383, 0.5883], ["Si", 0.8361, 0.6738, 0.5897], ["Si", 0.8365, 0.1757, 0.5882], ["C", 0.1713, 0.6702, 0.5754], ["C", 0.3342, 0.003, 0.5743], ["C", 0.1657, 0.171, 0.5766], ["C", 0.3383, 0.5026, 0.5743], ["C", 0.5012, 0.8387, 0.5751], ["C", 0.5007, 0.3325, 0.575], ["C", 0.671, 0.6725, 0.5742], ["C", 0.8355, 0.0074, 0.575], ["C", 0.6668, 0.1701, 0.5761], ["C", 0.8346, 0.5059, 0.5752], ["C", 0.0008, 0.8367, 0.5752], ["C", 0.0045, 0.3412, 0.5756], ["Si", 0.1675, 0.6671, 0.5346], ["Si", 0.3337, 0.0006, 0.5345], ["Si", 0.1663, 0.1673, 0.5352], ["Si", 0.3339, 0.5, 0.5341], ["Si", 0.4996, 0.8344, 0.5345], ["Si", 0.4999, 0.3322, 0.5345], ["Si", 0.6678, 0.6676, 0.534], ["Si", 0.8341, 0.0018, 0.5344], ["Si", 0.666, 0.1671, 0.5349], ["Si", 0.8335, 0.5012, 0.5346], ["Si", 0.9997, 0.8337, 0.5346], ["Si", 0.001, 0.3348, 0.5348], ["C", 0.1667, 0.5, 0.521], ["C", 0.3333, 0.8333, 0.521], ["C", 0.1667, 1.0, 0.521], ["C", 0.3333, 0.3333, 0.521], ["C", 0.5, 0.6667, 0.521], ["C", 0.5, 0.1667, 0.521], ["C", 0.6667, 0.5, 0.521], ["C", 0.8333, 0.8333, 0.521], ["C", 0.6667, 1.0, 0.521], ["C", 0.8333, 0.3333, 0.521], ["C", 0.0, 0.6667, 0.521], ["C", 0.0, 0.1667, 0.521], ["Si", 0.1667, 0.5, 0.4804], ["Si", 0.3333, 0.8333, 0.4804], ["Si", 0.1667, 1.0, 0.4804], ["Si", 0.3333, 0.3333, 0.4804], ["Si", 0.5, 0.6667, 0.4804], ["Si", 0.5, 0.1667, 0.4804], ["Si", 0.6667, 0.5, 0.4804], ["Si", 0.8333, 0.8333, 0.4804], ["Si", 0.6667, 1.0, 0.4804], ["Si", 0.8333, 0.3333, 0.4804], ["Si", 0.0, 0.6667, 0.4804], ["Si", 0.0, 0.1667, 0.4804], ["C", 0.1667, 0.6667, 0.4668], ["C", 0.3333, 0.0, 0.4668], ["C", 0.1667, 0.1667, 0.4668], ["C", 0.3333, 0.5, 0.4668], ["C", 0.5, 0.8333, 0.4668], ["C", 0.5, 0.3333, 0.4668], ["C", 0.6667, 0.6667, 0.4668], ["C", 0.8333, 0.0, 0.4668], ["C", 0.6667, 0.1667, 0.4668], ["C", 0.8333, 0.5, 0.4668], ["C", 0.0, 0.8333, 0.4668], ["C", 0.0, 0.3333, 0.4668], ["Si", 0.1667, 0.6667, 0.4263], ["Si", 0.3333, 0.0, 0.4263], ["Si", 0.1667, 0.1667, 0.4263], ["Si", 0.3333, 0.5, 0.4263], ["Si", 0.5, 0.8333, 0.4263], ["Si", 0.5, 0.3333, 0.4263], ["Si", 0.6667, 0.6667, 0.4263], ["Si", 0.8333, 0.0, 0.4263], ["Si", 0.6667, 0.1667, 0.4263], ["Si", 0.8333, 0.5, 0.4263], ["Si", 0.0, 0.8333, 0.4263], ["Si", 0.0, 0.3333, 0.4263], ["C", 1.0, 0.5, 0.4129], ["C", 0.1667, 0.8333, 0.4129], ["C", 0.0, 0.0, 0.4129], ["C", 0.1667, 0.3333, 0.4129], ["C", 0.3333, 0.6667, 0.4129], ["C", 0.3333, 0.1667, 0.4129], ["C", 0.5, 0.5, 0.4129], ["C", 0.6667, 0.8333, 0.4129], ["C", 0.5, 1.0, 0.4129], ["C", 0.6667, 0.3333, 0.4129], ["C", 0.8333, 0.6667, 0.4129], ["C", 0.8333, 0.1667, 0.4129], ["Si", 1.0, 0.5, 0.3722], ["Si", 0.1667, 0.8333, 0.3722], ["Si", 0.0, 0.0, 0.3722], ["Si", 0.1667, 0.3333, 0.3722], ["Si", 0.3333, 0.6667, 0.3722], ["Si", 0.3333, 0.1667, 0.3722], ["Si", 0.5, 0.5, 0.3722], ["Si", 0.6667, 0.8333, 0.3722], ["Si", 0.5, 1.0, 0.3722], ["Si", 0.6667, 0.3333, 0.3722], ["Si", 0.8333, 0.6667, 0.3722], ["Si", 0.8333, 0.1667, 0.3722], ["C", 0.1667, 0.6667, 0.3587], ["C", 0.3333, 0.0, 0.3587], ["C", 0.1667, 0.1667, 0.3587], ["C", 0.3333, 0.5, 0.3587], ["C", 0.5, 0.8333, 0.3587], ["C", 0.5, 0.3333, 0.3587], ["C", 0.6667, 0.6667, 0.3587], ["C", 0.8333, 0.0, 0.3587], ["C", 0.6667, 0.1667, 0.3587], ["C", 0.8333, 0.5, 0.3587], ["C", 0.0, 0.8333, 0.3587], ["C", 0.0, 0.3333, 0.3587], ["H", 0.1667, 0.6667, 0.3357], ["H", 0.3333, 0.0, 0.3357], ["H", 0.1667, 0.1667, 0.3357], ["H", 0.3333, 0.5, 0.3357], ["H", 0.5, 0.8333, 0.3357], ["H", 0.5, 0.3333, 0.3357], ["H", 0.6667, 0.6667, 0.3357], ["H", 0.8333, 0.0, 0.3357], ["H", 0.6667, 0.1667, 0.3357], ["H", 0.8333, 0.5, 0.3357], ["H", 0.0, 0.8333, 0.3357], ["H", 0.0, 0.3333, 0.3357], ["Si", 0.9999, 0.504, 0.9999], ["Si", 0.166, 0.8379, 0.9983], ["Si", 0.9976, 0.005, 0.9988], ["Si", 0.1648, 0.3362, 0.0007], ["Si", 0.3298, 0.67, 0.9981], ["Si", 0.3308, 0.1668, 0.0001], ["Si", 0.5, 0.4986, 0.9991], ["Si", 0.6614, 0.8336, 0.999], ["Si", 0.5027, 0.0034, 0.0008], ["Si", 0.665, 0.3307, 0.0009], ["Si", 0.8313, 0.6654, 0.0001], ["Si", 0.831, 0.1672, 0.0022], ["C", 0.1656, 0.6708, 0.0129], ["C", 0.3327, 0.0009, 0.013], ["C", 0.1649, 0.1687, 0.0136], ["C", 0.3342, 0.5031, 0.0119], ["C", 0.4968, 0.8331, 0.0135], ["C", 0.498, 0.333, 0.0135], ["C", 0.6649, 0.6674, 0.0126], ["C", 0.8302, 0.9988, 0.0133], ["C", 0.6664, 0.1678, 0.0151], ["C", 0.8322, 0.5003, 0.0137], ["C", 0.998, 0.8358, 0.0119], ["C", 0.9987, 0.3362, 0.0139], ["Si", 0.1669, 0.668, 0.0536], ["Si", 0.333, 0.9997, 0.0538], ["Si", 0.1662, 0.1669, 0.054], ["Si", 0.334, 0.5009, 0.0534], ["Si", 0.4991, 0.8329, 0.0538], ["Si", 0.4994, 0.3333, 0.054], ["Si", 0.6662, 0.6668, 0.0537], ["Si", 0.8327, 0.9992, 0.054], ["Si", 0.6665, 0.1668, 0.0548], ["Si", 0.8334, 0.5001, 0.0541], ["Si", 0.9998, 0.8339, 0.0534], ["Si", 0.9999, 0.3342, 0.0543], ["C", 0.1667, 0.5, 0.0675], ["C", 0.3333, 0.8333, 0.0675], ["C", 0.1667, 1.0, 0.0675], ["C", 0.3333, 0.3333, 0.0675], ["C", 0.5, 0.6667, 0.0675], ["C", 0.5, 0.1667, 0.0675], ["C", 0.6667, 0.5, 0.0675], ["C", 0.8333, 0.8333, 0.0675], ["C", 0.6667, 1.0, 0.0675], ["C", 0.8333, 0.3333, 0.0675], ["C", 0.0, 0.6667, 0.0675], ["C", 0.0, 0.1667, 0.0675], ["Si", 0.1667, 0.5, 0.1081], ["Si", 0.3333, 0.8333, 0.1081], ["Si", 0.1667, 1.0, 0.1081], ["Si", 0.3333, 0.3333, 0.1081], ["Si", 0.5, 0.6667, 0.1081], ["Si", 0.5, 0.1667, 0.1081], ["Si", 0.6667, 0.5, 0.1081], ["Si", 0.8333, 0.8333, 0.1081], ["Si", 0.6667, 1.0, 0.1081], ["Si", 0.8333, 0.3333, 0.1081], ["Si", 0.0, 0.6667, 0.1081], ["Si", 0.0, 0.1667, 0.1081], ["C", 0.1667, 0.6667, 0.1217], ["C", 0.3333, 0.0, 0.1217], ["C", 0.1667, 0.1667, 0.1217], ["C", 0.3333, 0.5, 0.1217], ["C", 0.5, 0.8333, 0.1217], ["C", 0.5, 0.3333, 0.1217], ["C", 0.6667, 0.6667, 0.1217], ["C", 0.8333, 0.0, 0.1217], ["C", 0.6667, 0.1667, 0.1217], ["C", 0.8333, 0.5, 0.1217], ["C", 0.0, 0.8333, 0.1217], ["C", 0.0, 0.3333, 0.1217], ["Si", 0.1667, 0.6667, 0.1622], ["Si", 0.3333, 0.0, 0.1622], ["Si", 0.1667, 0.1667, 0.1622], ["Si", 0.3333, 0.5, 0.1622], ["Si", 0.5, 0.8333, 0.1622], ["Si", 0.5, 0.3333, 0.1622], ["Si", 0.6667, 0.6667, 0.1622], ["Si", 0.8333, 0.0, 0.1622], ["Si", 0.6667, 0.1667, 0.1622], ["Si", 0.8333, 0.5, 0.1622], ["Si", 0.0, 0.8333, 0.1622], ["Si", 0.0, 0.3333, 0.1622], ["C", 1.0, 0.5, 0.1756], ["C", 0.1667, 0.8333, 0.1756], ["C", 0.0, 0.0, 0.1756], ["C", 0.1667, 0.3333, 0.1756], ["C", 0.3333, 0.6667, 0.1756], ["C", 0.3333, 0.1667, 0.1756], ["C", 0.5, 0.5, 0.1756], ["C", 0.6667, 0.8333, 0.1756], ["C", 0.5, 1.0, 0.1756], ["C", 0.6667, 0.3333, 0.1756], ["C", 0.8333, 0.6667, 0.1756], ["C", 0.8333, 0.1667, 0.1756], ["Si", 1.0, 0.5, 0.2163], ["Si", 0.1667, 0.8333, 0.2163], ["Si", 0.0, 0.0, 0.2163], ["Si", 0.1667, 0.3333, 0.2163], ["Si", 0.3333, 0.6667, 0.2163], ["Si", 0.3333, 0.1667, 0.2163], ["Si", 0.5, 0.5, 0.2163], ["Si", 0.6667, 0.8333, 0.2163], ["Si", 0.5, 1.0, 0.2163], ["Si", 0.6667, 0.3333, 0.2163], ["Si", 0.8333, 0.6667, 0.2163], ["Si", 0.8333, 0.1667, 0.2163], ["C", 0.1667, 0.6667, 0.2298], ["C", 0.3333, 0.0, 0.2298], ["C", 0.1667, 0.1667, 0.2298], ["C", 0.3333, 0.5, 0.2298], ["C", 0.5, 0.8333, 0.2298], ["C", 0.5, 0.3333, 0.2298], ["C", 0.6667, 0.6667, 0.2298], ["C", 0.8333, 0.0, 0.2298], ["C", 0.6667, 0.1667, 0.2298], ["C", 0.8333, 0.5, 0.2298], ["C", 0.0, 0.8333, 0.2298], ["C", 0.0, 0.3333, 0.2298], ["H", 0.1667, 0.6667, 0.2528], ["H", 0.3333, 0.0, 0.2528], ["H", 0.1667, 0.1667, 0.2528], ["H", 0.3333, 0.5, 0.2528], ["H", 0.5, 0.8333, 0.2528], ["H", 0.5, 0.3333, 0.2528], ["H", 0.6667, 0.6667, 0.2528], ["H", 0.8333, 0.0, 0.2528], ["H", 0.6667, 0.1667, 0.2528], ["H", 0.8333, 0.5, 0.2528], ["H", 0.0, 0.8333, 0.2528], ["H", 0.0, 0.3333, 0.2528], ["N", 0.6804, 0.9385, 0.764], ["O", 0.16, 0.8526, 0.9627], ["O", 0.1302, 0.1604, 0.9158], ["O", 0.1509, 0.3383, 0.9655], ["Nb", 0.3315, 0.4647, 0.7396], ["Nb", 0.6992, 0.1683, 0.8401], ["O", 0.0635, 0.448, 0.7796], ["Nb", 0.1004, 0.5054, 0.7025], ["O", 0.9774, 0.1323, 0.7736], ["O", 0.373, 0.1183, 0.6879], ["N", 0.5436, 0.0802, 0.7297], ["Nb", 0.8066, 0.8646, 0.6501], ["O", 0.6435, 0.8283, 0.964], ["O", 0.8459, 0.1519, 0.7202], ["N", 0.5646, 0.0008, 0.9143], ["O", 0.8414, 0.2081, 0.6232], ["O", 0.0742, 0.8962, 0.7873], ["O", 0.8763, 0.8622, 0.7343], ["O", 0.5318, 0.5017, 0.6209], ["O", 0.2077, 0.5623, 0.668], ["Nb", 0.8407, 0.9286, 0.7712], ["Si", 0.5423, 0.5662, 0.6832], ["O", 0.7931, 0.83, 0.8071], ["O", 0.1947, 0.8289, 0.6735], ["O", 0.5927, 0.1222, 0.8039], ["O", 0.8503, 0.358, 0.8568], ["Si", 0.0016, 0.9293, 0.7098], ["N", 0.9388, 0.7199, 0.8503], ["O", 0.3399, 0.0298, 0.763], ["O", 0.9982, 0.3063, 0.6763], ["Nb", 0.4954, 0.8073, 0.9357], ["O", 0.3574, 0.6546, 0.6227], ["O", 0.2979, 0.7817, 0.9109], ["Nb", 0.0174, 0.2011, 0.9392], ["O", 0.8163, 0.6416, 0.9645], ["N", 0.9922, 0.523, 0.6259], ["N", 0.7927, 0.059, 0.8419], ["N", 0.4793, 0.9993, 0.6269], ["O", 0.8311, 0.1645, 0.9669], ["Nb", 0.1652, 0.0187, 0.939], ["O", 0.2519, 0.9026, 0.8575], ["Si", 0.6683, 0.5059, 0.6376], ["O", 0.1229, 0.3513, 0.7271], ["N", 0.3176, 0.1452, 0.6259], ["O", 0.9682, 0.9778, 0.6239], ["O", 0.3148, 0.1541, 0.9652], ["O", 0.5186, 0.4899, 0.9634], ["O", 0.7111, 0.5794, 0.9067], ["O", 0.8238, 0.0267, 0.6696], ["O", 0.4073, 0.825, 0.7803], ["O", 0.0454, 0.8723, 0.911], ["Nb", 0.672, 0.4855, 0.9434], ["O", 0.2622, 0.6137, 0.7262], ["O", 0.1889, 0.3725, 0.6247], ["Nb", 0.5542, 0.0148, 0.7696], ["O", 0.1108, 0.4492, 0.9138], ["O", 0.1466, 0.957, 0.7278], ["Nb", 0.3391, 0.0135, 0.6477], ["N", 0.8235, 0.6698, 0.6286], ["Nb", 0.6827, 0.1647, 0.9378], ["Nb", 0.222, 0.6563, 0.7797], ["O", 0.5266, 0.016, 0.9662], ["Nb", 0.399, 0.1565, 0.7259], ["O", 0.6469, 0.7313, 0.6735], ["Nb", 0.9012, 0.3919, 0.8959], ["Nb", 0.8592, 0.9277, 0.8441], ["O", 0.5856, 0.3373, 0.7243], ["O", 0.7207, 0.2632, 0.6791], ["Nb", 0.875, 0.3568, 0.6501], ["O", 0.3431, 0.5435, 0.7745], ["N", 0.8666, 0.2117, 0.9155], ["Nb", 0.711, 0.263, 0.7194], ["O", 0.0465, 0.0934, 0.7], ["O", 0.1444, 0.7407, 0.7545], ["O", 0.3295, 0.2865, 0.7414], ["O", 0.9252, 0.4198, 0.7276], ["O", 0.1608, 0.7069, 0.8117], ["N", 0.0091, 0.0314, 0.9616], ["O", 0.6298, 0.4853, 0.6715], ["Si", 0.1696, 0.9028, 0.7602], ["O", 0.1653, 0.8376, 0.6225], ["Si", 0.9321, 0.1467, 0.6924], ["Nb", 0.15, 0.6171, 0.9334], ["O", 0.8097, 0.8426, 0.88], ["Nb", 0.0247, 0.7046, 0.6558], ["Si", 0.2882, 0.5165, 0.6445], ["O", 0.711, 0.3346, 0.9129], ["Nb", 0.1034, 0.8493, 0.831], ["O", 0.6861, 0.367, 0.6251], ["O", 0.0116, 0.519, 0.9648], ["O", 0.9488, 0.8323, 0.6797], ["O", 0.6755, 0.8424, 0.6214], ["O", 0.0601, 0.0087, 0.8382], ["O", 0.5049, 0.5595, 0.7171], ["Nb", 0.9554, 0.2856, 0.7573], ["O", 0.3369, 0.0837, 0.9111], ["N", 0.978, 0.5924, 0.9066], ["N", 0.9582, 0.5412, 0.679], ["N", 0.3179, 0.6747, 0.9611], ["Nb", 0.3945, 0.978, 0.8901], ["N", 0.5446, 0.1007, 0.8636], ["O", 0.3896, 0.4882, 0.6662], ["Nb", 0.8975, 0.7175, 0.8911], ["N", 0.6657, 0.323, 0.964], ["O", 0.5125, 0.7005, 0.9105], ["O", 0.7645, 0.2385, 0.7633]]}, "structure_after_r2scan": {"lattice_angstrom": [[9.228, 5.328, 0.0], [-9.228, 5.328, 0.0], [0.0, 0.0, 46.564]], "sites_fractional": [["Si", 0.0015, 0.5046, 0.5891], ["Si", 0.1684, 0.8348, 0.5874], ["Si", 0.9978, 0.9983, 0.5891], ["Si", 0.1714, 0.3384, 0.5893], ["Si", 0.3385, 0.6657, 0.5885], ["Si", 0.3311, 0.1628, 0.5901], ["Si", 0.5057, 0.4996, 0.5862], ["Si", 0.6662, 0.8347, 0.5865], ["Si", 0.4969, 0.9992, 0.5906], ["Si", 0.6688, 0.3347, 0.5879], ["Si", 0.8349, 0.6696, 0.5895], ["Si", 0.8359, 0.1716, 0.5881], ["C", 0.1705, 0.6673, 0.5756], ["C", 0.3335, 0.0001, 0.5744], ["C", 0.1653, 0.1677, 0.5767], ["C", 0.3377, 0.4999, 0.5746], ["C", 0.4999, 0.8347, 0.5753], ["C", 0.5002, 0.3297, 0.5749], ["C", 0.67, 0.6695, 0.5742], ["C", 0.8342, 0.0036, 0.5751], ["C", 0.6665, 0.167, 0.5761], ["C", 0.8341, 0.5026, 0.5751], ["C", 0.0001, 0.8335, 0.5752], ["C", 0.0038, 0.3376, 0.5756], ["Si", 0.1675, 0.6666, 0.5347], ["Si", 0.3336, 0.0001, 0.5345], ["Si", 0.1662, 0.1667, 0.5353], ["Si", 0.3339, 0.4997, 0.5343], ["Si", 0.4993, 0.8336, 0.5346], ["Si", 0.4996, 0.3315, 0.5344], ["Si", 0.6677, 0.6672, 0.534], ["Si", 0.8338, 0.0011, 0.5345], ["Si", 0.6659, 0.1664, 0.5349], ["Si", 0.8335, 0.5008, 0.5345], ["Si", 0.9995, 0.8331, 0.5345], ["Si", 0.0009, 0.3342, 0.5348], ["C", 0.1667, 0.5, 0.521], ["C", 0.3333, 0.8333, 0.521], ["C", 0.1667, 1.0, 0.521], ["C", 0.3333, 0.3333, 0.521], ["C", 0.5, 0.6667, 0.521], ["C", 0.5, 0.1667, 0.521], ["C", 0.6667, 0.5, 0.521], ["C", 0.8333, 0.8333, 0.521], ["C", 0.6667, 1.0, 0.521], ["C", 0.8333, 0.3333, 0.521], ["C", 0.0, 0.6667, 0.521], ["C", 0.0, 0.1667, 0.521], ["Si", 0.1667, 0.5, 0.4804], ["Si", 0.3333, 0.8333, 0.4804], ["Si", 0.1667, 1.0, 0.4804], ["Si", 0.3333, 0.3333, 0.4804], ["Si", 0.5, 0.6667, 0.4804], ["Si", 0.5, 0.1667, 0.4804], ["Si", 0.6667, 0.5, 0.4804], ["Si", 0.8333, 0.8333, 0.4804], ["Si", 0.6667, 1.0, 0.4804], ["Si", 0.8333, 0.3333, 0.4804], ["Si", 0.0, 0.6667, 0.4804], ["Si", 0.0, 0.1667, 0.4804], ["C", 0.1667, 0.6667, 0.4668], ["C", 0.3333, 0.0, 0.4668], ["C", 0.1667, 0.1667, 0.4668], ["C", 0.3333, 0.5, 0.4668], ["C", 0.5, 0.8333, 0.4668], ["C", 0.5, 0.3333, 0.4668], ["C", 0.6667, 0.6667, 0.4668], ["C", 0.8333, 0.0, 0.4668], ["C", 0.6667, 0.1667, 0.4668], ["C", 0.8333, 0.5, 0.4668], ["C", 0.0, 0.8333, 0.4668], ["C", 0.0, 0.3333, 0.4668], ["Si", 0.1667, 0.6667, 0.4263], ["Si", 0.3333, 0.0, 0.4263], ["Si", 0.1667, 0.1667, 0.4263], ["Si", 0.3333, 0.5, 0.4263], ["Si", 0.5, 0.8333, 0.4263], ["Si", 0.5, 0.3333, 0.4263], ["Si", 0.6667, 0.6667, 0.4263], ["Si", 0.8333, 0.0, 0.4263], ["Si", 0.6667, 0.1667, 0.4263], ["Si", 0.8333, 0.5, 0.4263], ["Si", 0.0, 0.8333, 0.4263], ["Si", 0.0, 0.3333, 0.4263], ["C", 1.0, 0.5, 0.4129], ["C", 0.1667, 0.8333, 0.4129], ["C", 0.0, 0.0, 0.4129], ["C", 0.1667, 0.3333, 0.4129], ["C", 0.3333, 0.6667, 0.4129], ["C", 0.3333, 0.1667, 0.4129], ["C", 0.5, 0.5, 0.4129], ["C", 0.6667, 0.8333, 0.4129], ["C", 0.5, 1.0, 0.4129], ["C", 0.6667, 0.3333, 0.4129], ["C", 0.8333, 0.6667, 0.4129], ["C", 0.8333, 0.1667, 0.4129], ["Si", 1.0, 0.5, 0.3722], ["Si", 0.1667, 0.8333, 0.3722], ["Si", 0.0, 0.0, 0.3722], ["Si", 0.1667, 0.3333, 0.3722], ["Si", 0.3333, 0.6667, 0.3722], ["Si", 0.3333, 0.1667, 0.3722], ["Si", 0.5, 0.5, 0.3722], ["Si", 0.6667, 0.8333, 0.3722], ["Si", 0.5, 1.0, 0.3722], ["Si", 0.6667, 0.3333, 0.3722], ["Si", 0.8333, 0.6667, 0.3722], ["Si", 0.8333, 0.1667, 0.3722], ["C", 0.1667, 0.6667, 0.3587], ["C", 0.3333, 0.0, 0.3587], ["C", 0.1667, 0.1667, 0.3587], ["C", 0.3333, 0.5, 0.3587], ["C", 0.5, 0.8333, 0.3587], ["C", 0.5, 0.3333, 0.3587], ["C", 0.6667, 0.6667, 0.3587], ["C", 0.8333, 0.0, 0.3587], ["C", 0.6667, 0.1667, 0.3587], ["C", 0.8333, 0.5, 0.3587], ["C", 0.0, 0.8333, 0.3587], ["C", 0.0, 0.3333, 0.3587], ["H", 0.1667, 0.6667, 0.3357], ["H", 0.3333, 0.0, 0.3357], ["H", 0.1667, 0.1667, 0.3357], ["H", 0.3333, 0.5, 0.3357], ["H", 0.5, 0.8333, 0.3357], ["H", 0.5, 0.3333, 0.3357], ["H", 0.6667, 0.6667, 0.3357], ["H", 0.8333, 0.0, 0.3357], ["H", 0.6667, 0.1667, 0.3357], ["H", 0.8333, 0.5, 0.3357], ["H", 0.0, 0.8333, 0.3357], ["H", 0.0, 0.3333, 0.3357], ["Si", 0.0002, 0.5015, 1.0], ["Si", 0.1657, 0.8355, 0.999], ["Si", 0.9975, 0.0017, 0.999], ["Si", 0.1642, 0.3325, 0.0007], ["Si", 0.329, 0.6663, 0.9984], ["Si", 0.3303, 0.164, 0.0], ["Si", 0.4993, 0.4967, 0.9999], ["Si", 0.6613, 0.831, 0.9996], ["Si", 0.5025, 0.0012, 0.0009], ["Si", 0.665, 0.3284, 0.0003], ["Si", 0.8307, 0.6634, 0.0006], ["Si", 0.8312, 0.1652, 0.0019], ["C", 0.1652, 0.6685, 0.013], ["C", 0.333, 0.9991, 0.0132], ["C", 0.165, 0.1662, 0.0136], ["C", 0.3332, 0.5001, 0.0122], ["C", 0.4963, 0.8309, 0.0135], ["C", 0.4979, 0.3304, 0.0133], ["C", 0.6648, 0.6654, 0.0131], ["C", 0.8302, 0.997, 0.0133], ["C", 0.6668, 0.1664, 0.0149], ["C", 0.8322, 0.4981, 0.0135], ["C", 0.9975, 0.8333, 0.0123], ["C", 0.9987, 0.3341, 0.0139], ["Si", 0.1668, 0.6675, 0.0537], ["Si", 0.3331, 0.9995, 0.0538], ["Si", 0.1662, 0.1664, 0.054], ["Si", 0.3337, 0.5002, 0.0535], ["Si", 0.4988, 0.8325, 0.0538], ["Si", 0.4994, 0.3325, 0.0539], ["Si", 0.6662, 0.6664, 0.0539], ["Si", 0.8327, 0.9989, 0.0539], ["Si", 0.6667, 0.1669, 0.0547], ["Si", 0.8332, 0.4994, 0.054], ["Si", 0.9995, 0.8334, 0.0535], ["Si", 0.9997, 0.3337, 0.0542], ["C", 0.1667, 0.5, 0.0675], ["C", 0.3333, 0.8333, 0.0675], ["C", 0.1667, 1.0, 0.0675], ["C", 0.3333, 0.3333, 0.0675], ["C", 0.5, 0.6667, 0.0675], ["C", 0.5, 0.1667, 0.0675], ["C", 0.6667, 0.5, 0.0675], ["C", 0.8333, 0.8333, 0.0675], ["C", 0.6667, 1.0, 0.0675], ["C", 0.8333, 0.3333, 0.0675], ["C", 0.0, 0.6667, 0.0675], ["C", 0.0, 0.1667, 0.0675], ["Si", 0.1667, 0.5, 0.1081], ["Si", 0.3333, 0.8333, 0.1081], ["Si", 0.1667, 1.0, 0.1081], ["Si", 0.3333, 0.3333, 0.1081], ["Si", 0.5, 0.6667, 0.1081], ["Si", 0.5, 0.1667, 0.1081], ["Si", 0.6667, 0.5, 0.1081], ["Si", 0.8333, 0.8333, 0.1081], ["Si", 0.6667, 1.0, 0.1081], ["Si", 0.8333, 0.3333, 0.1081], ["Si", 0.0, 0.6667, 0.1081], ["Si", 0.0, 0.1667, 0.1081], ["C", 0.1667, 0.6667, 0.1217], ["C", 0.3333, 0.0, 0.1217], ["C", 0.1667, 0.1667, 0.1217], ["C", 0.3333, 0.5, 0.1217], ["C", 0.5, 0.8333, 0.1217], ["C", 0.5, 0.3333, 0.1217], ["C", 0.6667, 0.6667, 0.1217], ["C", 0.8333, 0.0, 0.1217], ["C", 0.6667, 0.1667, 0.1217], ["C", 0.8333, 0.5, 0.1217], ["C", 0.0, 0.8333, 0.1217], ["C", 0.0, 0.3333, 0.1217], ["Si", 0.1667, 0.6667, 0.1622], ["Si", 0.3333, 0.0, 0.1622], ["Si", 0.1667, 0.1667, 0.1622], ["Si", 0.3333, 0.5, 0.1622], ["Si", 0.5, 0.8333, 0.1622], ["Si", 0.5, 0.3333, 0.1622], ["Si", 0.6667, 0.6667, 0.1622], ["Si", 0.8333, 0.0, 0.1622], ["Si", 0.6667, 0.1667, 0.1622], ["Si", 0.8333, 0.5, 0.1622], ["Si", 0.0, 0.8333, 0.1622], ["Si", 0.0, 0.3333, 0.1622], ["C", 1.0, 0.5, 0.1756], ["C", 0.1667, 0.8333, 0.1756], ["C", 0.0, 0.0, 0.1756], ["C", 0.1667, 0.3333, 0.1756], ["C", 0.3333, 0.6667, 0.1756], ["C", 0.3333, 0.1667, 0.1756], ["C", 0.5, 0.5, 0.1756], ["C", 0.6667, 0.8333, 0.1756], ["C", 0.5, 1.0, 0.1756], ["C", 0.6667, 0.3333, 0.1756], ["C", 0.8333, 0.6667, 0.1756], ["C", 0.8333, 0.1667, 0.1756], ["Si", 1.0, 0.5, 0.2163], ["Si", 0.1667, 0.8333, 0.2163], ["Si", 0.0, 0.0, 0.2163], ["Si", 0.1667, 0.3333, 0.2163], ["Si", 0.3333, 0.6667, 0.2163], ["Si", 0.3333, 0.1667, 0.2163], ["Si", 0.5, 0.5, 0.2163], ["Si", 0.6667, 0.8333, 0.2163], ["Si", 0.5, 1.0, 0.2163], ["Si", 0.6667, 0.3333, 0.2163], ["Si", 0.8333, 0.6667, 0.2163], ["Si", 0.8333, 0.1667, 0.2163], ["C", 0.1667, 0.6667, 0.2298], ["C", 0.3333, 0.0, 0.2298], ["C", 0.1667, 0.1667, 0.2298], ["C", 0.3333, 0.5, 0.2298], ["C", 0.5, 0.8333, 0.2298], ["C", 0.5, 0.3333, 0.2298], ["C", 0.6667, 0.6667, 0.2298], ["C", 0.8333, 0.0, 0.2298], ["C", 0.6667, 0.1667, 0.2298], ["C", 0.8333, 0.5, 0.2298], ["C", 0.0, 0.8333, 0.2298], ["C", 0.0, 0.3333, 0.2298], ["H", 0.1667, 0.6667, 0.2528], ["H", 0.3333, 0.0, 0.2528], ["H", 0.1667, 0.1667, 0.2528], ["H", 0.3333, 0.5, 0.2528], ["H", 0.5, 0.8333, 0.2528], ["H", 0.5, 0.3333, 0.2528], ["H", 0.6667, 0.6667, 0.2528], ["H", 0.8333, 0.0, 0.2528], ["H", 0.6667, 0.1667, 0.2528], ["H", 0.8333, 0.5, 0.2528], ["H", 0.0, 0.8333, 0.2528], ["H", 0.0, 0.3333, 0.2528], ["N", 0.6844, 0.9125, 0.7646], ["O", 0.1605, 0.8515, 0.9636], ["O", 0.1371, 0.1518, 0.9156], ["O", 0.15, 0.3296, 0.9656], ["Nb", 0.3241, 0.4348, 0.739], ["Nb", 0.6966, 0.1364, 0.8386], ["O", 0.0602, 0.42, 0.7796], ["Nb", 0.0907, 0.4881, 0.7034], ["O", 0.9754, 0.1057, 0.774], ["O", 0.3744, 0.1019, 0.6879], ["N", 0.5444, 0.0587, 0.729], ["Nb", 0.8055, 0.8521, 0.6492], ["O", 0.6439, 0.822, 0.9646], ["O", 0.8423, 0.1333, 0.7201], ["N", 0.5629, 0.9781, 0.9148], ["O", 0.8403, 0.1986, 0.6234], ["O", 0.0641, 0.8737, 0.7848], ["O", 0.8779, 0.8409, 0.7332], ["O", 0.5322, 0.4953, 0.6208], ["O", 0.2046, 0.543, 0.67], ["Nb", 0.8453, 0.9, 0.7711], ["Si", 0.5422, 0.5539, 0.6831], ["O", 0.7902, 0.796, 0.8062], ["O", 0.1972, 0.8105, 0.6733], ["O", 0.5788, 0.0779, 0.8034], ["O", 0.8488, 0.3235, 0.8552], ["Si", 0.0025, 0.915, 0.7089], ["N", 0.9443, 0.6949, 0.8498], ["O", 0.3342, 0.999, 0.7622], ["O", 0.9921, 0.2925, 0.6768], ["Nb", 0.4946, 0.786, 0.9361], ["O", 0.349, 0.6482, 0.6235], ["O", 0.2968, 0.753, 0.9095], ["Nb", 0.0208, 0.1907, 0.9387], ["O", 0.814, 0.6394, 0.9649], ["N", 0.9916, 0.5124, 0.6263], ["N", 0.7892, 0.0263, 0.84], ["N", 0.4785, 0.991, 0.627], ["O", 0.8322, 0.1627, 0.9666], ["Nb", 0.167, 0.009, 0.939], ["O", 0.2496, 0.8758, 0.857], ["Si", 0.6671, 0.498, 0.6374], ["O", 0.1169, 0.3282, 0.7268], ["N", 0.3187, 0.1395, 0.6262], ["O", 0.9668, 0.9704, 0.6238], ["O", 0.3145, 0.1484, 0.9649], ["O", 0.5167, 0.4905, 0.9641], ["O", 0.7154, 0.5578, 0.9066], ["O", 0.8234, 0.0124, 0.6697], ["O", 0.4033, 0.7901, 0.7761], ["O", 0.0414, 0.8536, 0.9116], ["Nb", 0.6685, 0.4839, 0.9443], ["O", 0.2514, 0.5895, 0.7288], ["O", 0.1873, 0.3652, 0.6247], ["Nb", 0.5531, 0.9834, 0.7684], ["O", 0.1049, 0.417, 0.915], ["O", 0.148, 0.9398, 0.7263], ["Nb", 0.3382, 0.005, 0.6472], ["N", 0.8219, 0.6616, 0.6286], ["Nb", 0.6806, 0.1484, 0.9373], ["Nb", 0.2163, 0.6291, 0.7759], ["O", 0.5271, 0.0143, 0.9664], ["Nb", 0.3961, 0.1304, 0.7262], ["O", 0.6528, 0.7196, 0.6746], ["Nb", 0.8966, 0.3614, 0.8943], ["Nb", 0.8569, 0.8952, 0.8429], ["O", 0.5822, 0.3147, 0.7256], ["O", 0.7172, 0.2505, 0.6794], ["Nb", 0.87, 0.3446, 0.6501], ["O", 0.3368, 0.509, 0.7741], ["N", 0.8621, 0.1832, 0.9145], ["Nb", 0.7098, 0.2449, 0.7197], ["O", 0.0454, 0.08, 0.7005], ["O", 0.1323, 0.7147, 0.7519], ["O", 0.324, 0.2581, 0.7413], ["O", 0.9189, 0.3987, 0.7288], ["O", 0.161, 0.6904, 0.8078], ["N", 0.0097, 0.0225, 0.9617], ["O", 0.6277, 0.4713, 0.6712], ["Si", 0.1626, 0.8773, 0.7585], ["O", 0.1618, 0.8335, 0.6226], ["Si", 0.9309, 0.1325, 0.6923], ["Nb", 0.1473, 0.5907, 0.9328], ["O", 0.8048, 0.8097, 0.8786], ["Nb", 0.0274, 0.6926, 0.6557], ["Si", 0.2861, 0.5083, 0.6445], ["O", 0.7093, 0.3034, 0.9098], ["Nb", 0.1046, 0.824, 0.8299], ["O", 0.6863, 0.36, 0.625], ["O", 0.0124, 0.513, 0.9647], ["O", 0.9548, 0.8236, 0.6785], ["O", 0.6713, 0.8324, 0.6218], ["O", 0.0576, 0.9816, 0.8367], ["O", 0.4981, 0.536, 0.7167], ["Nb", 0.9508, 0.2563, 0.7577], ["O", 0.3349, 0.0559, 0.9108], ["N", 0.9785, 0.5669, 0.9058], ["N", 0.9543, 0.5282, 0.68], ["N", 0.3145, 0.6644, 0.9613], ["Nb", 0.3928, 0.9496, 0.8899], ["N", 0.5454, 0.0662, 0.8632], ["O", 0.3932, 0.4831, 0.6651], ["Nb", 0.9032, 0.696, 0.891], ["N", 0.6678, 0.3224, 0.9628], ["O", 0.5096, 0.6698, 0.9129], ["O", 0.7604, 0.2092, 0.7642]]}, "definitions": "The barrier for holes is the channel's valence edge less the insulator's, and that for electrons is the insulator's conduction edge less the channel's. By our own rule, the glass's valence edge passes over one filled level for every 20 anions, which in oxides usually puts it 0.2 to 0.7 eV under the highest, and with nitrogen can put it further. Its conduction edge passes over up to as many empty levels that are spread over fewer than ten atoms.", "run_times": ["r²SCAN and HSE06 on the channel's crystal (8 atoms): 8 s on 16 vCPUs (Intel Xeon).", "melt, quench and vibrations of the glass with PET-MAD, 6 runs (108 atoms): 2,073 to 2,268 s each on 4 vCPUs (AMD EPYC).", "r²SCAN relaxation of the glass in the DFT code, 6 runs (108 atoms): 486 to 886 s each on 16 vCPUs (AMD EPYC, Intel Xeon).", "levels of the glass in the DFT code, once with HSE06 and twice with dielectric-dependent PBE0, 6 runs (108 atoms): 306 to 888 s each on 16 vCPUs (AMD EPYC, Intel Xeon).", "melt and quench of the insulator on the channel with PET-MAD, 10 runs (274 atoms): 1,132 to 3,051 s each on 16 vCPUs (AMD EPYC).", "r²SCAN relaxation of the stack in the DFT code, 10 runs (370 atoms): 213 to 653 s each on 16 vCPUs (AMD EPYC, Intel Xeon)."]}